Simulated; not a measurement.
{"formula": "HfZrTiNi3PdAs4", "space_group": "Pm", "property": "Bader charges", "method": {"name": "r²SCAN, with Bader's analysis of the density", "program": "our DFT code", "known_error": "In our tests on over 100 crystals, our DFT code's and VASP's mean charges of an element differed by 0.01 e in the median, and by about 0.3 e at most, in perchlorates, where our DFT code's match a calculation with all the electrons."}, "notes": ["Sites are numbered by element in the order of the structure's list, and are given only where an element's atoms differ by 0.05 e or more.", "A Bader charge is not an oxidation state: in a salt it's usually smaller, and in an alloy it also counts how the atoms share the space.", "Our own script averages the atoms' charges, and gives any maximum of the density on a bond between two like atoms of a non-metal or metalloid to those atoms.", "Electrons between the atoms, as in an electride, count as an atom's unless the density has a maximum there.", "The values leave out spin–orbit coupling."], "values": {"mean_charges_e": {"Hf": 1.71, "Zr": 1.61, "Ti": 1.43, "Ni": -0.19, "Pd": -0.59, "As": -0.9}, "charges_of_unlike_sites_e": {"Ni1": -0.24, "Ni2": -0.22, "Ni3": -0.12, "As1": -0.85, "As2": -1.18, "As3": -0.78, "As4": -0.78}, "mean_basin_volumes_Å3": {"Hf": 13.4, "Zr": 13.4, "Ti": 10.6, "Ni": 12.8, "Pd": 17.7, "As": 20.4}}, "structure": {"cell": {"a": 6.364, "b": 3.797, "c": 7.242, "beta": 90.84}, "sites": [["Hf", "1a", 0, 0, 0], ["Zr", "1b", 0.0686, 0.5, 0.6178], ["Ti", "1b", 0.5617, 0.5, 0.483], ["Ni", "1a", 0.9046, 0, 0.3637], ["Ni", "1b", 0.1541, 0.5, 0.2509], ["Ni", "1b", 0.6832, 0.5, 0.8688], ["Pd", "1a", 0.3891, 0, 0.7483], ["As", "1a", 0.2931, 0, 0.3998], ["As", "1a", 0.7728, 0, 0.6748], ["As", "1b", 0.3028, 0.5, 0.9558], ["As", "1b", 0.7659, 0.5, 0.1902]], "relaxed_in": "r²SCAN", "starting_structure": "a calculated one from the Open Quantum Materials Database"}, "ground_state": {"method": "r²SCAN", "program": "our DFT code", "energy_above_hull_meV_per_atom": 28, "magnetic_order": "none"}, "run_times": {"this_property": ["Our DFT code, r²SCAN single point with Bader charges (11 atoms, 512 k-points): 35 s on 16 vCPUs (AMD EPYC)."]}}